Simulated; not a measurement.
{"formula": "FeCo3Al4", "space_group": "P4/mmm", "property": "magnetic ground state among collinear orders", "method": {"name": "r²SCAN", "program": "dft", "known_error": "On metals of V to Ni other than oxides and halides in our tests, it told rightly whether a magnet has a net moment or is an antiferromagnet in 82 of 96, made strong magnets' net moments 14% too large on average, and gave moments to 13 of 22 that have no magnetic order. Its competing phases and elements may have used one too. Put on one zero, their energies agreed within 0.13 meV per atom in nine of ten, but about one magnetic run in fifty ended in another state."}, "notes": ["The moments are spins alone, and a site's is that within a sphere whose radius is about 0.4 of its atom's shortest bond.", "A label such as Co1 counts that element's sites, in the structure's order.", "r²SCAN puts the magnetic metals Cr, Fe and Co too low in energy beside many of their compounds, so one that has been made can seem unstable, most of all where that element is among its competing phases.", "r²SCAN can give a metal moments that are too large, or that the real one lacks, and can choose the wrong order."], "caution": "Some of these results are doubtful; see the notes after them.", "structure": {"cell": {"a": 2.796, "c": 11.934}, "sites": [["Fe", "1a", 0, 0, 0], ["Co", "1b", 0, 0, 0.5], ["Co", "2g", 0, 0, 0.2575], ["Al", "2h", 0.5, 0.5, 0.1355], ["Al", "2h", 0.5, 0.5, 0.3783]], "relaxed_in": "r²SCAN", "starting_structure": "a calculated one from the Alexandria database"}, "values": {"magnetic_order": "antiferromagnetic", "kind_of_order_is_decided_in_this_method": true, "net_moment_μB_per_formula_unit": 0.0, "site_moments_μB": {"Fe": [2.07, -2.07], "Co1": [0.62, -0.62], "Co2": [0.64, -0.64]}, "list_of_orders": [{"order": "the ground state's order (spins opposed in all of the Fe–Fe pairs at 2.79 Å and none at 11.96 Å)", "energy_meV_per_magnetic_atom": -11.9}, {"order": "parallel spins", "energy_meV_per_magnetic_atom": 0}, {"order": "spins opposed in none of the Fe–Fe pairs at 2.79 Å and all at 11.96 Å", "energy_meV_per_magnetic_atom": 2.6}, {"order": "spins opposed in all of the Fe–Fe pairs at 2.79 Å and all at 11.96 Å", "energy_meV_per_magnetic_atom": 11.6}]}, "ground_state": {"method": "r²SCAN", "program": "dft", "energy_above_hull_meV_per_atom": 9}, "notes_on_the_results": {"notes": ["By their coarse meshes of k-points, the list's energies can be several meV off.", "Spins are opposed in all of the Co1–Co1 pairs at 2.80 Å and in all of the Co2–Co2 pairs at 2.80 Å. The spins form alternating (110) layers, 2.0 Å apart.", "This is the lowest state found from 19 collinear starts. The list's distances and energies, per Fe or Co atom, are from rougher runs with fewer k-points, on one structure close to the final one. With the two compared states relaxed and with the full k-points, this state lies 17.3 meV per Fe or Co atom below parallel spins. The list leaves out further states, from +13.7 up."]}}